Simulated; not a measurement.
{"formula": "TiCrAs", "space_group": "P-62m", "property": "electron–phonon coupling and superconductivity", "method": {"name": "An attempt at harmonic phonons and their coupling to the electrons by linear response in r²SCAN, without spin–orbit coupling, and then at the isotropic Eliashberg equations, with an assumed μ* of 0.13, the conventional value (arXiv:cond-mat/9604124), which we take at the phonons' root mean square energy", "program": "dft", "known_error": "In our tests on 39 superconductors it gave 0.3 to 5.5 times the measured transition temperature, and typically 1.3 times, on 20 its λ was typically 1.5 times the value inferred from experiment, and a few metals that hardly superconduct, or don't, got transitions of up to 12 K."}, "notes": ["The remaining notes are on the crystal's structure and ground state.", "r²SCAN puts the magnetic metals Cr, Fe and Co too low in energy beside many of their compounds, so one that has been made can seem unstable, most of all where that element is among its competing phases.", "r²SCAN can give a metal moments that are too large, or that the real one lacks, and can choose the wrong order.", "r²SCAN's large moments on Cr made several metals' volumes over 5% too large in our tests."], "caution": "Some of these results are doubtful; see the notes after them.", "structure": {"cell": {"a": 6.491, "c": 3.683}, "sites": [["Ti", "3f", 0.415, 0, 0], ["Cr", "3g", 0.7517, 0, 0.5], ["As", "1a", 0, 0, 0], ["As", "2d", "1/3", "2/3", 0.5]], "relaxed_in": "r²SCAN", "starting_structure": "a calculated one from the Materials Project"}, "values": {"electron_phonon_coupling_lambda": null, "superconducting_temperature_K": null}, "ground_state": {"method": "r²SCAN", "program": "dft", "energy_above_hull_meV_per_atom": 82, "magnetic_order": "ferrimagnetic"}, "notes_on_the_results": {"notes": ["No value is given. The ground state has moments, which a run in PBEsol didn't keep, and this calculation is of the crystal without them.", "The run's numbers follow all the same. They may be far off.", "The DFT code relaxed the crystal again in r²SCAN, where its volume is 7.0% smaller and its cell's proportions change by 13%. Linear response gave its harmonic phonons and their coupling to the electrons, on a mesh that stands for a supercell 13 Å wide. The electrons' smearing of 0.4 eV, with which the phonons were calculated, can hide a weak charge-density wave. For the sums over the Fermi surface, the phonons and their coupling were interpolated onto a much denser mesh.", "Coupling: λ = 0.32, with 0.45 states per eV per atom at r²SCAN's Fermi level. The density of states is averaged over much less than 0.1 eV, and a mean over that range differs from it. The phonons that couple have a logarithmic mean of 21.3 meV and a root mean square of 25.1 meV, so λ⟨ω²⟩ = 203 meV². That product goes inversely as the mass of the atoms that move, so it weighs light atoms most, and compares the strength of scattering only between crystals of like masses. The highest phonon is 49.6 meV.", "Phonons under 25.0 meV give half of λ. By wavevector, the 26% of the zone that couples most strongly gives half. The three lowest of the 27 branches give 25%. By the atoms that move, Ti gives 0.12, Cr gives 0.10 and As gives 0.11.", "Transition: the isotropic Eliashberg equations give none down to 0.1 K with an assumed repulsion of μ* = 0.13, and 0.20 K with 0.10.", "The coupling makes the electrons 1 + λ = 1.32 times as heavy, and with that their heat capacity over the temperature is γ = 4.24 mJ/(mol K²) per formula unit. The bands alone give a plasma energy of E = 2.0 eV and a Fermi speed of v = 0.21 × 10⁶ m/s, in the mean over directions. With no isotropic transition, no gap, penetration depth or coherence length is given.", "With an eighth of the points on the mesh for the Fermi surface, λ comes out within 1%. The density of states on the mesh for the Fermi surface is 9% below the converged one, so λ is probably about as much too low. The figure that is given for the states at the Fermi level is the converged one, and not the mesh's. There were 2 runs, in which the phonons' mesh, the k-points and the Fermi surface's mesh stood for supercells of the following widths. At 13, 40 and 92 Å, the Fermi surface wasn't well resolved, and λ was 0.32. The run at 13, 40 and 132 Å gave this result. The phonons' own mesh wasn't refined."]}, "run_times": {"this_property": ["r²SCAN single point, 2 runs (9 atoms): 5 s (96 k-points) and 15 s (960 k-points) on 4 vCPUs.", "r²SCAN relaxation, 2 runs (9 atoms): 16 s (396 k-points, 4 steps) and 33 s (360 k-points, 7 steps) on 4 vCPUs (Intel Xeon 6975P-C).", "r²SCAN DFPT electron–phonon coupling with its ground state, Boltzmann resistivity and Eliashberg equations, 2 runs (9 atoms, 432 k-points, 16-point q-mesh): 8.6 min (5,488-point fine k- and q-mesh) and 9.5 min (16,000-point fine k- and q-mesh) on 60 vCPUs (Intel Xeon).", "Together these used 18 vCPU-hours."]}}